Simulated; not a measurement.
{"formula": "Sc3Zn2Ga3", "space_group": "Cmcm", "property": "Bader charges", "method": {"name": "r²SCAN, with Bader's analysis of the density", "program": "our DFT code", "known_error": "In our tests on over 100 crystals, our DFT code's and VASP's mean charges of an element differed by 0.01 e in the median, and by about 0.3 e at most, in perchlorates, where our DFT code's match a calculation with all the electrons."}, "notes": ["Sites are numbered by element in the order of the structure's list, and are given only where an element's atoms differ by 0.05 e or more.", "A Bader charge is not an oxidation state: in a salt it's usually smaller, and in an alloy it also counts how the atoms share the space.", "Our own script averages the atoms' charges, and gives any maximum of the density on a bond between two like atoms of a non-metal or metalloid to those atoms.", "Electrons between the atoms, as in an electride, count as an atom's unless the density has a maximum there."], "caution": "The crystal's structure or ground state is in some doubt; see the notes after the results.", "structure": {"cell": {"a": 4.146, "b": 10.136, "c": 13.697}, "sites": [["Sc", "4c", 0, 0.1458, 0.25], ["Sc", "8f", 0, 0.4193, 0.1145], ["Zn", "8f", 0, 0.2872, 0.5991], ["Ga", "4c", 0, 0.8573, 0.25], ["Ga", "8f", 0, 0.1084, 0.043]], "relaxed_in": "r²SCAN", "starting_structure": "a calculated one from the Alexandria database"}, "values": {"mean_charges_e": {"Sc": 1.49, "Zn": -0.63, "Ga": -1.07}, "charges_of_unlike_sites_e": {"Ga1": -1.53, "Ga2": -0.84}, "mean_basin_volumes_Å3": {"Sc": 12.5, "Zn": 18.8, "Ga": 22.9}}, "ground_state": {"method": "r²SCAN", "program": "our DFT code", "energy_above_hull_meV_per_atom": 48, "magnetic_order": "ferromagnetic", "kind_of_order_is_decided_in_this_method": false}, "notes_on_the_results": {"notes": ["The remaining notes are on the crystal's structure and ground state.", "The magnetic order is undecided, since the lowest states are too close to rank with confidence. DFT often gives a metal weak moments that the real one lacks, so this one's may not be real."]}, "run_times": {"this_property": ["Our DFT code, r²SCAN single point with Bader charges (16 atoms, 300 k-points, spin-polarised): 57 s on 16 vCPUs (AMD EPYC)."]}}